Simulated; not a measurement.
{"formula": "MgMoTeO6", "space_group": "P2_12_12", "property": "refractive index and optical absorption", "method": {"name": "r²SCAN+rVV10 by independent particles, moved to HSE06's gap, without excitons, local fields, phonons or spin–orbit coupling", "program": "dft", "known_error": "In our tests on 54 crystals with direct gaps over 1.2 eV, it missed the refractive index measured below the gap by 3% on average, while Abbe numbers were about a quarter too high, and absorption near the edge was often only half the measured."}, "notes": ["Local fields would lower the index and the absorption most for light polarised perpendicular to its layers. In our tests on four layered semiconductors, that index less the one within the layers was 0.2 to 0.6 too high, so a large birefringence may be half the real one, and a small one many times too small or of the wrong sign. If p, d or f levels of Te form a band edge, spin–orbit coupling mixes them, which can brighten a weak or forbidden transition, though not one that parity forbids, and can shrink the spread between polarisations.", "The onsets share the error of HSE06's gap. In our tests on 35 oxides of early transition metals to which it gave over 4 eV, HSE06's gap was always wider than the measured one, mostly an edge of absorption, by 1.0 eV on average.", "Coordinates of k are in the reciprocal axes of the conventional cell.", "The remaining notes are on the crystal's structure and ground state.", "In a wide-gap oxide of Ti, V, Nb, Ta, Mo or W, the gap in r²SCAN+rVV10 is typically 0 to 15% below the measured edge of absorption, by our tests."], "structure": {"cell": {"a": 5.019, "b": 5.255, "c": 8.816}, "sites": [["Mg", "2a", 0, 0, 0.0317], ["Mo", "2b", 0, 0.5, 0.6889], ["Te", "2b", 0, 0.5, 0.2465], ["O", "4c", 0.1492, 0.2831, 0.5721], ["O", "4c", 0.2233, 0.671, 0.1065], ["O", "4c", 0.2346, 0.1733, 0.2067]], "relaxed_in": "r²SCAN+rVV10", "starting_structure": "a measured one from the Crystallography Open Database"}, "values": {"refractive_index_at_long_wavelengths": 2.12, "electronic_permittivity": 4.49, "refractive_index_at_589_nm": 2.19, "refractive_index_at_589_nm_by_polarisation": {"along a": 2.21, "along b": 2.3, "along c": 2.05}, "birefringence_at_long_wavelengths": 0.214, "birefringence_at_589_nm": 0.249, "abbe_number": 22, "onset_of_direct_absorption_at_1_per_μm_eV": 4.29, "onset_above_band_gap_eV": 0.1, "onset_of_direct_absorption_at_10_per_μm_eV": 4.39, "direct_absorption_at_589_nm_per_μm": 0, "efficiency_of_an_ideal_solar_cell_0.5_μm_thick_by_direct_absorption_percent": 0.0}, "ground_state": {"method": "r²SCAN+rVV10", "program": "dft", "energy_above_hull_meV_per_atom": 11, "magnetic_order": "none"}, "notes_on_the_results": {"notes": ["Every transition is moved up by 0.88 eV, which makes the least direct gap 4.28 eV, as in HSE06. The band gap in HSE06 is 4.19 eV, and without phonons nothing is absorbed between the two.", "The transition across r²SCAN+rVV10's least direct gap, at a point near k = (0.44, 0, 0.5), is forbidden or nearly so: its Kane energy 2|p|²/m is under 0.01 eV. The first transition at that point whose mean Kane energy is 1 eV or more lies 0.06 eV higher.", "Some polarisation reaches 1 per μm at 4.28 eV, and at 4.42 eV all of them do, a spread of 0.14 eV. By axis, it is first reached at 4.28 eV along a, 4.37 eV along b and 4.42 eV along c.", "Up to 11 eV, the mean ε₂, smoothed, has peaks of 4.6 at 4.6 eV, 6.6 at 8.0 eV and 6.8 at 8.7 eV."]}, "run_times": {"this_property": ["HSE06 single point with band energies (18 atoms, 24 k-points, bands at 6 k-points): 59 s on 16 vCPUs (AMD EPYC).", "r²SCAN+rVV10 single point with independent-particle optics, 2 runs (18 atoms, 72 k-points): 71 s (1 k-point for the optics, 38 empty bands) and 12 min (62 empty bands) on 4 vCPUs (Intel Xeon).", "Together these used 70 vCPU-minutes."]}}